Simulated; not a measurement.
{"formula": "TiRh4Ga3", "space_group": "P4/mmm", "property": "electric field gradients and quadrupole couplings", "method": {"name": "r²SCAN", "program": "dft", "known_error": "In our tests on 74 crystals, 83 quadrupole couplings of various elements lay typically 10% from the measured ones, and within 25% four times in five, though small ones can be far off."}, "notes": ["The gradients are for atoms at rest. Vzz is the tensor's principal value of largest size. A coupling is the size of eQVzz/h, for the isotope's tabulated quadrupole moment Q (Stone, IAEA, INDC(NDS)-0833, 2021). A site's number counts its element's sites in the structure's order."], "caution": "Some of these results are doubtful; see the notes after them.", "values": {"sites": {"Ti": {"Vzz_1e21_V_per_m2": 0.07, "asymmetry": 0.0, "isotope": "49Ti", "quadrupole_coupling_size_MHz": 0.414, "highest_NQR_line_MHz": 0.089}, "Rh": {"Vzz_1e21_V_per_m2": -2.38, "asymmetry": 0.51}, "Ga1": {"Vzz_1e21_V_per_m2": -3.5, "asymmetry": 0.0, "Vzz_axis": "along c", "isotope": "69Ga", "quadrupole_coupling_size_MHz": 14.5, "highest_NQR_line_MHz": 7.24}, "Ga2": {"Vzz_1e21_V_per_m2": 2.31, "asymmetry": 0.0, "Vzz_axis": "along c", "isotope": "69Ga", "quadrupole_coupling_size_MHz": 9.55, "highest_NQR_line_MHz": 4.78}, "Ga3": {"Vzz_1e21_V_per_m2": -1.4, "asymmetry": 0.0, "Vzz_axis": "along c", "isotope": "69Ga", "quadrupole_coupling_size_MHz": 5.8, "highest_NQR_line_MHz": 2.9}}}, "structure": {"cell": {"a": 4.173, "c": 6.332}, "sites": [["Ti", "1a", 0, 0, 0], ["Rh", "4i", 0, 0.5, 0.254], ["Ga", "1b", 0, 0, 0.5], ["Ga", "1c", 0.5, 0.5, 0], ["Ga", "1d", 0.5, 0.5, 0.5]], "relaxed_in": "r²SCAN", "starting_structure": "a calculated one from the Alexandria database"}, "ground_state": {"method": "r²SCAN", "program": "dft", "energy_above_hull_meV_per_atom": 8, "magnetic_order": "none"}, "notes_on_the_results": {"notes": ["By Löwdin's projections, Ga1's p orbital along the axis of Vzz holds 0.87 electrons, and the two across it 0.72 each on average; Ga2's p orbital along the axis of Vzz holds 0.73 electrons, and the two across it 0.83 each on average; Ga3's p orbital along the axis of Vzz holds 0.76 electrons, and the two across it 0.73 each on average. These counts move charge from anions to cations, so they compare only between sites with like neighbours, and to about 0.03 electron. In our tests an imbalance of under 0.2 electron followed the gradient poorly.", "At Ti and Rh, a coarser mesh of k-points may change the gradient by up to a quarter, or by 0.04 × 10²¹ V/m² where it is small."]}, "run_times": {"this_property": ["r²SCAN single point with electric field gradients (8 atoms, 3,528 k-points): 14 s on 16 vCPUs (AMD EPYC).", "r²SCAN single point with electric field gradients (8 atoms, 1,690 k-points): 24 s on 4 vCPUs (AMD EPYC).", "r²SCAN single point (8 atoms, 810 k-points): 31 s on 4 vCPUs (Intel Xeon).", "Together these used 7.4 vCPU-minutes."]}}